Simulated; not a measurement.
{"formula": "BaLaI4", "space_group": "C2/c", "property": "orbital make-up of the electronic states", "method": {"name": "r²SCAN+rVV10, with Löwdin's projections of the states", "program": "our DFT code", "known_error": "In our tests on 61 crystals, our DFT code and VASP agreed within 0.05 eV on a centre and 1 point on a share nine times in ten, but another choice of orbitals often changes a share by 10 to 60% of itself, and typically moves a centre by 0.1 eV, or by 0.3 for an early metal's d and 0.7 for a metal's p."}, "notes": ["Our DFT code projects the states on free atoms' orbitals, made orthogonal by Löwdin's method, and our own script averages over energy, so counts and shares are approximate.", "A shell's centre is the mean energy of the middle 80% of its filled states, over all its element's atoms, and its marks are the means around their 10% and 90% points. Its count includes its share of the bonds, so a formally empty shell has one too.", "Energies are from the Fermi level, and states are counted down to −12 eV, or −17 for Ba 5p, La 5d and I 5p. A shell may have gaps between its marks, so its centre is a mean and needn't be a level. Weight in a distant band can pull a mark far out, and the centre too.", "Densities of states are of both spins, and are converged to about 5%, except beside narrow peaks and in dips. Those at the Fermi level are averaged over about 0.1 eV, so beside a steep edge they take in its tail.", "The rest of the states lies in shells that aren't named, such as most elements' outer s, or in no orbital, as between the atoms. Most metals' empty p shells aren't projected on, so their neighbours' counts and shares take in part of that weight.", "The empty d shell of Ba is projected on for the shares, and not for the counts.", "The d shells of Ba and La are wide enough to take in part of the neighbours' states, so their weight in the filled states and at the Fermi level can be too high.", "The f shell of La is empty in the free atom, so its count is mixed in from other states, and its weight in the filled states and at the Fermi level depends much on the projection.", "These states are calculated without spin–orbit coupling, which would split Ba 5p and I 5p."], "caution": "Some of these results are doubtful; see the notes after them.", "structure": {"cell": {"a": 10.37, "b": 15.08, "c": 7.447, "beta": 122.63}, "sites": [["Ba", "4e", 0, 0.1349, 0.25], ["La", "4e", 0, 0.4989, 0.25], ["I", "8f", 0.1168, 0.3241, 0.5892], ["I", "8f", 0.2019, 0.064, 0.7791]], "relaxed_in": "r²SCAN+rVV10", "starting_structure": "a measured one from the Crystallography Open Database"}, "values": {"filled_shells": {"Ba 5p": {"electrons_per_atom": 6.0, "centre_eV": -15.97, "lower_mark_eV": -16.2, "upper_mark_eV": -14.9}, "La 5d": {"electrons_per_atom": 2.1, "centre_eV": null, "lower_mark_eV": null, "upper_mark_eV": -0.6}, "La 4f": {"electrons_per_atom": 0.2, "centre_eV": -2.73, "lower_mark_eV": -5.4, "upper_mark_eV": -0.1}, "I 5p": {"electrons_per_atom": 5.5, "centre_eV": -5.05, "lower_mark_eV": -6.2, "upper_mark_eV": -4.1}}, "states_at_the_fermi_level_per_eV_per_atom": 0.016, "mean_states_per_eV_per_atom_in_ranges_from_the_fermi_level": {"−1.5 to 0 eV": 0.11, "−0.3 to 0 eV": 0.087, "0 to 0.3 eV": 0.13, "0 to 1.5 eV": 2.33}, "shares_at_the_fermi_level_percent": {"La 5d": 52, "La 4f": 32, "Ba 5d": 6, "I 5p": 3, "the rest": 7}, "states_at_the_fermi_level_per_eV_per_atom_of_its_element": {"Ba 5d": 0.005, "La 5d": 0.049, "La 4f": 0.03, "I 5p": 0.001}}, "ground_state": {"method": "r²SCAN+rVV10", "program": "our DFT code", "energy_above_hull_meV_per_atom": 0, "magnetic_order": "none"}, "notes_on_the_results": {"notes": ["Part of La 5d lies far down, among the s bands, which pull its lower mark down to −10.7 eV, and can pull its centre too, which comes out at −3.89 eV, so neither is given as a value.", "Averaged over about 0.1 eV, the curve that gives the ranges' means has 0.096 at its own Fermi level, so the figures at the Fermi level depend much on how the states are smeared and sampled.", "Within 1.5 eV of the Fermi level the density of states, per eV and atom and averaged over about 0.1 eV, is highest (5.12) at +0.70 eV. It stays above half of that from +0.53 to +1.23 eV. Unaveraged, it is under 0.002, as in a gap or a very light band, from about −3.68 to −1.43 eV.", "The remaining notes are on the crystal's structure and ground state.", "The ground state's bands, in r²SCAN+rVV10, touch or overlap only slightly, and that functional can close a real gap."]}, "run_times": {"this_property": ["Our DFT code, r²SCAN+rVV10 single point with density of states, 2 runs (12 atoms, 6×6×6 k-mesh, 10×10×10 k-mesh for the density of states): 2.4 to 2.5 min each on 16 vCPUs (AMD EPYC).", "Of these, the runs added for the analysis of the shells (methods run: r²SCAN+rVV10) used 38 vCPU-minutes.", "Of these, the runs added for the analysis of the Fermi level (methods run: r²SCAN+rVV10) used 40 vCPU-minutes.", "A calculation may also rest on runs that weren't added for it."]}}